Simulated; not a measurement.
{"film": "amorphous InGaZnO₄ of low density (4.75 g/cm³)", "defect": "one added H", "method": "Plane-wave PAW DFT in VASP 6.6.1, with the potentials In_d, Ga_d_GW, Zn, O and H, at 450 eV, in a periodic amorphous cell of about 72 metal atoms, made self-consistent at the one k-point (¼, ¼, ¼). Each run begins with a rough one in PBEsol, which in a charged cell gives a BRMIX warning, as it starts from neutral atoms. Every run is a single point at a structure that r²SCAN relaxed in our DFT code, in a cell that a learned potential had quenched. A defect's structure is a minimum from a search about one site. It needn't be the lowest there, nor its charge the stable one. The cell has one defect for about 100 O, and a uniform background cancels any charge. Its O are matched to the perfect film's by the least movement, which also names any vacant site, and a distance from the defect is from the nearest of that site and its H. The O K edge is the absorption of X-rays by one O's 1s electron, in the dipole approximation, as the mean of three polarisations. The cell is made self-consistent, without spin, with a whole 1s electron or half of one taken from that O and from the cell, in the meta-GGA r²SCAN or LAK. With that density held, the empty levels are found at four special k-points. A line's energy is its level, plus the cost in total energy of the whole hole in the same functional, plus one constant for each method, which puts crystalline ZnO's highest peak at 537.6 eV, the median of seven published spectra, which span 1.1 eV. Lines are Gaussians, 1 eV wide at half height, and there are no vibrations or excitations of a second electron. Everything is for 528 to 548 eV. The edge is where the cross-section first reaches 0.25 Mb, the mean energy is weighted by it, and a peak is a maximum that stands out by 3% of the highest. An initial-state shift is the depth of r²SCAN's 1s level with no hole, less the mean in the perfect cell. For that, the levels of the half of the atoms that lie furthest from the defect are aligned with the perfect cell's. The O is the hydroxyl's, or at a vacancy the one within 4 Å whose level the vacancy changes most, up or down. It's compared with the O at the same site of the perfect film. A film's spectrum would be the mean over all its O. The initial-state shifts aren't corrected for the charged defect's periodic images or background. In, Ga and Zn count as bonded to O within 2.65, 2.35 and 2.5 Å, and to H within 2.45, 2.2 and 2.25, and H to O within 1.3.", "film's_making": "The film is modelled by 8 cubic, periodic and stoichiometric cells of 168 atoms, with no surface and no hydrogen of their own. A learned potential cooled each from a melt, at 10 K/ps from 1,900 to 700 K, in a swollen box that it then released, which left it less dense, with wider voids. r²SCAN relaxed the cells to zero pressure, though a cube keeps a shear stress of about 1 GPa, and aged them: it put a vacancy (neutral, and +2) or a proton at each O, or a hydride beside each metal atom, relaxed, undid that and relaxed again, and kept any form that was over 0.04 eV lower with no O–O or metal–metal bond. A wider search can still find lower ones. A sputtered or ALD film isn't made so, and its structure may differ.", "known_errors": "At three sites in r²SCAN with a whole hole, a 3×3×3 mesh in place of the four k-points changed the cross-section by 1% on average, and moved the edge and peaks by at most 0.1 eV, though a faint peak can come or go. No larger cell was tried, and no second code has repeated a spectrum.", "lab_check": "Six measured peaks of crystalline β-Ga₂O₃, In₂O₃ and Mg(OH)₂ were compared with our nearest ones. On the scale that we had fixed beforehand, from the highest peaks of ZnO and MgO, r²SCAN's with a whole hole were 1.0 eV off on average, or 30% of the peaks' spacing, which misses our bar of 15%. That matched different peaks of MgO, so after seeing the spectra we set the scale here on ZnO alone. On it the miss is 0.5 eV (15%) with a whole hole in either functional, which is no fresh test. Half a hole does as well on the oxides, but gives no separate first peak in the hydroxide. The heights weren't checked, and we found no measured spectrum of a film like these or of a defect.", "series": "O K edges: added H atoms in amorphous InGaZnO₄ of low density (4.75 g/cm³)", "cell": {"name": "cell 2, site 135", "atoms_with_no_defect": "In24 Ga24 Zn24 O96", "side_Å": 13.91, "film's_density_g/cm³": 4.75}, "charge": "+1", "hydrogen_is": "a hydroxyl", "atoms_within_4_Å_of_the_defect_or_described_below,_by_their_numbers_in_this_cell,_xyz_in_Å": "H 168: 0.00 0.00 0.00; O 79: -0.43 -0.16 -0.86; O 129: 1.78 0.07 0.89; Zn 52: 0.26 1.66 -1.67; Zn 55: 0.15 -2.32 -0.58; O 83: 0.13 2.44 0.20; Ga 45: 1.35 1.79 1.42; In 9: -2.64 0.04 -1.13; O 165: -1.23 -1.10 2.63; O 88: 0.89 -2.82 1.14; Zn 48: 3.33 0.59 -0.14; Ga 44: -0.83 0.55 3.29; O 135: -1.67 -2.83 -1.05; In 2: -1.79 2.81 0.90; O 91: 0.80 1.45 3.11; O 78: -2.78 2.08 -0.77; O 148: 1.63 -2.70 -1.70; In 12: 2.70 -1.47 2.01; O 139: -3.60 -0.95 0.46; Ga 32: -0.15 -2.60 2.71; O 104: 2.03 2.28 -2.24; O 80: -2.19 -0.65 -3.04; O 84: -2.05 1.78 2.66; O 95: 1.55 -0.39 -3.55; O 81: -0.42 1.57 -3.56", "O": "atom 79", "is": "a hydroxyl's O", "neighbours_(and_how_many_O_each_metal_has)": "Zn at 2.11 Å (4 O), In at 2.24 Å (5 O), Zn at 2.25 Å (4 O); H at 0.975 Å", "from_the_defect_Å": 0.98, "in_the_perfect_film": "Zn at 1.91 Å (4 O), Zn at 1.96 Å (4 O), In at 2.09 Å (5 O)", "moved_from_there_Å": 0.23, "initial-state_shift_in_r²SCAN_eV": 0.96, "of_which_the_change_from_the_perfect_film_eV": 1.51, "absorption_in_the_perfect_film": {"cross-section_in_Mb_at_every_0.5_eV_from_528_eV": {"r²SCAN, whole hole": "0.00 0.00 0.00 0.00 0.03 0.09 0.16 0.32 0.53 0.69 0.72 0.74 0.85 0.92 0.90 0.84 0.72 0.61 0.62 0.64 0.57 0.56 0.54 0.51 0.56 0.57 0.47 0.40 0.41 0.43 0.41 0.38 0.34 0.34 0.37 0.38 0.37 0.38 0.40 0.40 0.41", "r²SCAN, half a hole": "0.00 0.00 0.00 0.02 0.06 0.12 0.22 0.36 0.51 0.59 0.63 0.73 0.85 0.93 1.02 1.04 0.92 0.79 0.76 0.74 0.73 0.74 0.69 0.67 0.69 0.65 0.55 0.52 0.53 0.52 0.51 0.44 0.41 0.42 0.42 0.41 0.42 0.43 0.44 0.45 0.47", "LAK, whole hole": "0.00 0.00 0.00 0.01 0.04 0.09 0.18 0.35 0.55 0.68 0.71 0.77 0.88 0.92 0.88 0.79 0.65 0.58 0.59 0.58 0.55 0.55 0.53 0.50 0.55 0.54 0.44 0.38 0.39 0.39 0.39 0.37 0.34 0.35 0.37 0.37 0.36 0.37 0.38 0.40 0.43"}, "peaks_in_eV_(and_Mb)": {"r²SCAN, whole hole": "534.6 (0.92), 537.3 (0.64), 540.3 (0.58), 542.3 (0.43)", "r²SCAN, half a hole": "535.3 (1.05)", "LAK, whole hole": "534.5 (0.92), 540.2 (0.56)"}, "edge_eV": {"r²SCAN, whole hole": 531.31, "r²SCAN, half a hole": 531.12, "LAK, whole hole": 531.23}, "mean_energy_eV": {"r²SCAN, whole hole": 538.4, "r²SCAN, half a hole": 538.59, "LAK, whole hole": 538.34}}, "absorption_with_the_defect": {"cross-section_in_Mb_at_every_0.5_eV_from_528_eV": {"r²SCAN, whole hole": "0.00 0.00 0.00 0.00 0.00 0.00 0.00 0.00 0.03 0.09 0.17 0.36 0.65 0.89 1.04 1.19 1.27 1.19 1.01 0.88 0.88 0.94 0.93 0.76 0.69 0.70 0.62 0.49 0.43 0.36 0.28 0.24 0.28 0.33 0.35 0.37 0.36 0.37 0.39 0.39 0.39", "r²SCAN, half a hole": "0.00 0.00 0.00 0.00 0.00 0.00 0.00 0.01 0.05 0.11 0.20 0.35 0.50 0.59 0.65 0.85 1.07 1.16 1.10 1.01 0.94 0.97 1.02 0.98 0.99 1.08 1.06 0.89 0.69 0.48 0.36 0.34 0.36 0.40 0.42 0.42 0.41 0.41 0.42 0.43 0.44", "LAK, whole hole": "0.00 0.00 0.00 0.00 0.00 0.00 0.00 0.01 0.04 0.10 0.17 0.35 0.64 0.90 1.09 1.24 1.29 1.20 1.01 0.85 0.83 0.92 0.88 0.67 0.62 0.66 0.61 0.50 0.43 0.37 0.29 0.24 0.27 0.31 0.34 0.36 0.36 0.36 0.37 0.39 0.39"}, "peaks_in_eV_(and_Mb)": {"r²SCAN, whole hole": "536.0 (1.27), 538.7 (0.96)", "r²SCAN, half a hole": "536.4 (1.16), 539.0 (1.02), 540.7 (1.09)", "LAK, whole hole": "535.9 (1.29), 538.7 (0.94), 540.5 (0.66)"}, "edge_eV": {"r²SCAN, whole hole": 533.25, "r²SCAN, half a hole": 533.18, "LAK, whole hole": 533.28}, "mean_energy_eV": {"r²SCAN, whole hole": 538.98, "r²SCAN, half a hole": 539.59, "LAK, whole hole": 538.94}}, "change_from_the_perfect_film_eV": {"edge": {"r²SCAN, whole hole": 1.94, "r²SCAN, half a hole": 2.06, "LAK, whole hole": 2.04}, "mean energy": {"r²SCAN, whole hole": 0.57, "r²SCAN, half a hole": 1.0, "LAK, whole hole": 0.6}}, "run_times": ["r²SCAN ground state, with core levels and field gradients, in VASP, 2 runs (168 to 169 atoms): 542 to 591 s each on 16 vCPUs (Intel Xeon).", "r²SCAN single point with a core hole, and its absorption at that density, in VASP, 2 runs (168 to 169 atoms): 2,069 to 2,258 s each on 16 vCPUs (Intel Xeon).", "r²SCAN single point with half a core hole, and its absorption at that density, in VASP, 2 runs (168 to 169 atoms): 2,554 to 2,584 s each on 16 vCPUs (AMD EPYC, Intel Xeon).", "LAK single point with a core hole, and its absorption at that density, in VASP, 2 runs (168 to 169 atoms): 2,100 to 4,259 s each on 16 vCPUs (AMD EPYC, Intel Xeon).", "LAK ground state, with core levels and field gradients, in VASP, 2 runs (168 to 169 atoms): 690 to 1,196 s each on 16 vCPUs (AMD EPYC, Intel Xeon)."]}